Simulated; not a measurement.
{"material": "amorphous Sn₆₀Zn₄₀ oxide", "family": "amorphous oxide semiconductors", "design": {"base": "Sn", "second": "Zn", "second_percent": 40, "third": null, "third_percent": 0, "fourth": null, "fourth_percent": 0}, "nominal_atomic_percent": {"O": 61.54, "Sn": 23.08, "Zn": 15.38}, "method": "One cell of this glass, which learned potentials quenched from the melt and DFT then relaxed. One cell's values scatter about the glass's. Springs kept the hot anions from pairing. So fast a quench leaves more disorder than a real glass has, and the composition may really crystallise or unmix. VASP then calculated the cells in r²SCAN+rVV10 at one k-point, without spin. A cell counts as relaxed if no force is over 0.15 eV/Å. A learned potential proposes how the ions follow a strain or a field, and directions in which it slides are pinned. That can leave one cell's modulus a fifth too high. The moduli are Voigt's averages, an upper bound. Neighbours are counted within 1.32 times the cation's usual distance to its three nearest anions, and their means are over the cations. The mean bond length averages each kind of bond's median. The formation energy is from the elements' crystals and molecules, whose runs had their own cutoff and k-meshes, with no correction. The electrons' responses are plain r²SCAN's. ε∞ is from our DFT code, by perturbation theory on a 3×3×3 mesh, with the cells as VASP had relaxed them. The ions' part of κ is VASP's, with Born charges from a finite field at one k-point. The spectrum is VASP's, of independent electrons on a 3×3×3 mesh, with the empty bands raised by HSE06's shift. Tauc's line is fitted where α is 30,000 to 200,000 per cm, and no gap is given where it ends well below the cells' lowest transitions. The index is at 633 nm, from our DFT code's ε∞, with that spectrum's dispersion.", "check_against_measurements": {"summary": "Against measurements on dense films and bulk glasses of oxides and oxynitrides, this method's mean error, and its root-mean-square error in a change, were: density 1% low and 5% (45 cases); Young's modulus 18% low and 21% (29 cases); index 1% high and 3% (34 cases); dielectric constant κ 3% low and 37% (76 cases); Tauc gap 13% low and 23% (31 cases, and 1 with no value). Over amorphous materials of all sorts, they were 1% high and 2% for 50 bond lengths, and 1% high and 13% for 53 coordination numbers. No formation energy or thermal conductivity was compared. Those cases had ε∞ from VASP's finite field at one k-point, so the index and κ with our DFT code's ε∞ haven't been compared with measurements.", "properties": {"density": {"bar": "met", "least_change_taken_as_resolved": "12%"}, "Young's modulus": {"bar": "missed, with an error in a change of 21% (23% among films), against a bar of 11% and 64% for predicting no change", "least_change_taken_as_resolved": "26%"}, "refractive index": {"bar": "missed, with an error in a change of 4.1% among films, against a bar of 3.5% and 19% for predicting no change", "least_change_taken_as_resolved": "7%"}, "dielectric constant κ": {"bar": "missed, with an error in a change of 37% (45% among films), against a bar of 15% and 90% for predicting no change", "least_change_taken_as_resolved": "57%"}, "mean bond length": {"bar": "missed, with an error in a change of 2.7% among films, against a bar of 2% and 22% for predicting no change", "least_change_taken_as_resolved": "4%"}, "mean coordination number": {"bar": "missed, with an error in a change of 13% (15% among films), against a bar of 10% and 69% for predicting no change", "least_change_taken_as_resolved": "17%"}}}, "atoms_in_the_cell": {"O": 61, "Sn": 23, "Zn": 15}, "density_g_per_cm3": 6.227, "youngs_modulus_gpa": 117.725, "mean_coordination": 5.263, "mean_bond_length_angstrom": 2.046, "formation_energy_ev_per_atom": -1.689, "static_dielectric_constant": 14.138, "refractive_index": 2.151, "bulk_modulus_gpa": 123.755, "shear_modulus_gpa": 43.88, "electronic_dielectric_constant": 4.301, "hse06_gap_between_levels_at_gamma_ev": 1.931, "failures": [], "structure_from_the_learned_potential": {"cubic_cell_side_angstrom": 10.791, "positions_angstrom": {"O": [[5.757, 0.368, 2.607], [8.179, 10.767, 4.176], [6.179, 9.454, 10.751], [3.077, 9.007, 4.804], [7.851, 4.282, 0.386], [8.14, 2.404, 4.85], [10.267, 6.282, 10.232], [3.067, 0.915, 7.298], [0.106, 0.056, 4.277], [1.817, 6.372, 3.444], [2.088, 4.508, 0.875], [1.429, 0.481, 1.219], [4.553, 6.212, 1.91], [2.141, 7.418, 0.826], [1.653, 2.663, 2.67], [2.154, 5.972, 9.209], [8.497, 2.154, 9.378], [2.821, 3.788, 6.866], [4.534, 7.383, 10.137], [3.878, 1.859, 1.28], [6.643, 1.086, 7.057], [10.516, 4.442, 4.589], [0.379, 3.922, 8.354], [3.51, 6.299, 5.826], [6.909, 9.616, 8.047], [8.997, 2.832, 2.44], [7.324, 6.597, 8.972], [8.327, 3.786, 7.28], [5.285, 7.917, 3.989], [0.27, 2.413, 6.289], [9.15, 0.035, 6.895], [5.786, 3.825, 7.891], [10.728, 8.188, 4.614], [0.898, 0.741, 8.775], [2.82, 2.655, 9.561], [5.683, 1.304, 9.888], [6.037, 3.068, 2.534], [4.053, 8.909, 7.807], [1.107, 9.431, 7.098], [8.688, 5.903, 6.16], [5.45, 10.016, 5.518], [8.864, 10.242, 9.832], [3.462, 4.203, 3.828], [5.927, 7.26, 7.066], [6.161, 4.777, 5.569], [5.194, 2.24, 5.066], [3.285, 0.74, 3.885], [7.355, 5.546, 3.139], [8.141, 8.398, 5.252], [6.92, 6.798, 0.854], [0.245, 8.965, 1.966], [4.919, 4.53, 10.786], [0.426, 6.176, 6.915], [1.036, 9.066, 9.632], [10.431, 5.369, 2.085], [8.007, 0.834, 1.221], [8.24, 8.614, 2.332], [3.328, 10.292, 10.23], [3.948, 9.432, 1.738], [0.097, 2.908, 0.126], [9.713, 8.177, 8.06]], "Sn": [[4.423, 8.033, 5.98], [1.874, 9.387, 0.706], [1.679, 2.436, 7.817], [10.311, 10.074, 8.423], [1.988, 2.382, 0.594], [7.485, 1.609, 3.056], [5.803, 8.192, 8.907], [4.191, 2.451, 3.237], [6.999, 5.503, 7.283], [6.184, 4.926, 1.592], [2.509, 10.13, 8.394], [6.791, 2.931, 6.217], [4.496, 9.881, 3.638], [7.433, 10.106, 6.062], [1.21, 4.537, 3.153], [7.36, 0.629, 8.988], [9.81, 7.491, 6.215], [4.893, 0.211, 0.586], [3.347, 5.901, 0.092], [8.401, 6.109, 10.591], [10.195, 4.298, 6.598], [9.653, 9.428, 3.44], [8.991, 2.504, 0.451]], "Zn": [[0.624, 4.682, 10.144], [0.593, 7.223, 8.911], [5.273, 7.925, 1.111], [8.061, 9.699, 0.747], [9.027, 4.637, 3.3], [3.689, 6.322, 3.661], [9.78, 1.316, 5.437], [2.29, 5.588, 7.286], [4.565, 0.874, 6.244], [4.242, 4.367, 5.731], [7.194, 7.383, 3.644], [1.408, 0.835, 3.156], [0.584, 7.044, 2.047], [1.315, 9.501, 5.221], [4.808, 3.131, 9.423]]}}, "structure_relaxed_by_dft": {"cubic_cell_side_angstrom": 10.772, "positions_angstrom": {"O": [[5.737, 0.382, 2.611], [8.143, 10.74, 4.16], [6.168, 9.444, 10.722], [3.064, 8.986, 4.792], [7.846, 4.278, 0.375], [8.128, 2.399, 4.842], [10.261, 6.281, 10.213], [3.057, 0.908, 7.277], [0.093, 0.06, 4.269], [1.801, 6.371, 3.454], [2.091, 4.493, 0.886], [1.423, 0.473, 1.214], [4.549, 6.199, 1.91], [2.142, 7.398, 0.839], [1.628, 2.649, 2.664], [2.163, 5.959, 9.194], [8.49, 2.147, 9.352], [2.822, 3.772, 6.848], [4.528, 7.37, 10.126], [3.871, 1.858, 1.275], [6.622, 1.091, 7.048], [10.509, 4.433, 4.587], [0.379, 3.921, 8.341], [3.503, 6.288, 5.819], [6.885, 9.601, 8.027], [8.996, 2.817, 2.437], [7.314, 6.578, 8.964], [8.321, 3.781, 7.27], [5.272, 7.901, 3.981], [0.288, 2.406, 6.274], [9.131, 0.042, 6.885], [5.78, 3.832, 7.883], [10.693, 8.169, 4.592], [0.892, 0.742, 8.763], [2.816, 2.637, 9.543], [5.675, 1.311, 9.872], [6.034, 3.063, 2.515], [4.035, 8.886, 7.796], [1.096, 9.41, 7.08], [8.673, 5.895, 6.146], [5.436, 9.997, 5.509], [8.847, 10.22, 9.816], [3.449, 4.19, 3.804], [5.914, 7.245, 7.054], [6.152, 4.776, 5.549], [5.198, 2.228, 5.048], [3.276, 0.74, 3.881], [7.343, 5.527, 3.14], [8.114, 8.378, 5.255], [6.918, 6.795, 0.861], [0.229, 8.957, 1.944], [4.912, 4.513, 10.768], [0.436, 6.181, 6.908], [1.034, 9.043, 9.614], [10.413, 5.348, 2.071], [7.986, 0.825, 1.215], [8.216, 8.583, 2.33], [3.324, 10.281, 10.21], [3.938, 9.418, 1.738], [0.096, 2.891, 0.113], [9.67, 8.168, 8.045]], "Sn": [[4.415, 8.021, 5.971], [1.875, 9.362, 0.701], [1.677, 2.427, 7.803], [10.29, 10.056, 8.41], [1.98, 2.372, 0.595], [7.473, 1.607, 3.049], [5.795, 8.176, 8.895], [4.197, 2.439, 3.228], [6.989, 5.498, 7.264], [6.177, 4.92, 1.586], [2.501, 10.11, 8.379], [6.778, 2.933, 6.207], [4.483, 9.866, 3.634], [7.415, 10.09, 6.051], [1.217, 4.53, 3.143], [7.343, 0.626, 8.973], [9.795, 7.482, 6.205], [4.884, 0.216, 0.584], [3.349, 5.887, 0.098], [8.399, 6.109, 10.58], [10.186, 4.291, 6.586], [9.628, 9.418, 3.421], [8.972, 2.502, 0.447]], "Zn": [[0.63, 4.68, 10.131], [0.597, 7.205, 8.876], [5.264, 7.921, 1.125], [8.049, 9.662, 0.744], [9.013, 4.625, 3.304], [3.674, 6.335, 3.649], [9.765, 1.326, 5.428], [2.302, 5.581, 7.274], [4.568, 0.875, 6.249], [4.231, 4.358, 5.704], [7.183, 7.357, 3.656], [1.403, 0.829, 3.156], [0.565, 7.036, 2.041], [1.305, 9.487, 5.203], [4.794, 3.123, 9.4]]}}, "run_times": ["r²SCAN response to a field in our DFT code, 4 runs (99 to 101 atoms): 25 to 32 s each on one H100."]}